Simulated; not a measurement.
{"material": "amorphous SiO₂/largely crystalline HfO₂ with an oxide layer of 75% Ba and 25% Eu", "family": "dipole layers between amorphous silica and largely crystalline hafnia", "design": {"dopant": "Eu", "codopant": "Ba", "share": 75}, "added_cations_1e14_per_cm2": {"Ba": 5.44, "Eu": 1.81}, "method": "Learned potentials made this structure. NEP89 quenched the two films, and PET-MAD relaxed them, and then, with every mass set to 25 u, melted the middle of the stack at 5000 K, held it at 3200 K for 4.5 ps, cooled it to 1400 K in 9 ps and then to 100 K, and relaxed it. r²SCAN in VASP at 420 eV (PAW, Γ point, dipole correction) then relaxed it for up to 12 steps, towards 0.12 eV/Å. Atoms tagged 0 stayed where the potentials put them, and those tagged 2 moved as one body. A threshold shift is the vacuum step of a blank, which is the same stack with a layer of HfO₂, less this stack's. The learned potential is poor for open 4f shells, so it melted Y in place of Eu, and only the DFT relaxation tells the two apart. There Eu is trivalent, with its 4f electrons held in the core, so their levels are left out of the gap. Our DFT code has no PAW file of Eu, Gd or Yb with 4f in the core, so VASP calculated these cells. The undoped ones are our DFT code's.", "check_against_measurements": "This method missed its check: for six elements, differences between mean shifts were 0.32 V off, where 0.25 was allowed and predicting no change gives 0.44. That supports a large change's direction, and not its size. The other quantities are unchecked. No measured shift was compared for Ba. No measured shift was compared for Eu.", "limits": "There is no silicon channel, gate metal or fixed charge, and the layer was put at the interface by hand. The potentials have no explicit long-range electrostatics. PET-MAD's energies favour large dipoles more than r²SCAN's do, so it probably exaggerates differences between layers. The slab's free faces can set its gap. The melt's height is fixed by an assumed volume for each oxide, which the added thickness mostly repeats.", "note": "This is one small glass. Its step scatters from glass to glass by 0.6 to 1.2 V, depending on the layer, so only the mean of many is a prediction. A state's shares are of its weight inside VASP's PAW spheres, and another division would give other shares.", "zero_of_the_shifts": "The blank only adds HfO₂ to HfO₂, which should shift nothing, yet its vacuum step lies 0.26 ± 0.05 V from that of the stack with no layer, for an unknown cause. So the zero of these shifts is unsure by about that much, and those from the blank were mostly more negative than the measured ones.", "threshold_shift_of_all_cells_V": {"mean": -1.198, "standard_error": 0.086, "cells": 127, "mean_from_the_stack_with_no_layer": -0.934}, "r2SCAN": {"vacuum_step_hafnia_less_silica_eV": -0.576, "slab_gap_eV": 3.617, "highest_filled_state_shares": {"O": 0.84, "Si": 0.0, "Hf": 0.01, "Ba": 0.03, "Eu": 0.12}, "lowest_empty_state_shares": {"O": 0.29, "Si": 0.02, "Hf": 0.4, "Ba": 0.08, "Eu": 0.21}, "threshold_shift_V": -1.099, "largest_force_left_eV_per_angstrom": 0.421, "dopants": {"Ba": {"effective_coordination_number": 5.39, "oxygen_bond_angstrom": 2.68, "share_of_its_oxygens_on_Si": 0.57, "share_of_its_oxygens_on_Hf": 0.54}, "Eu": {"effective_coordination_number": 5.91, "oxygen_bond_angstrom": 2.298, "share_of_its_oxygens_on_Si": 0.0, "share_of_its_oxygens_on_Hf": 1.0}}, "Si_O_Si_bridges": 44, "oxygens_on_one_Si": 8, "O_O_bonds": 0}, "structure_from_the_learned_potentials": {"cell_angstrom": [10.5, 10.5, 30.0], "elements": "O O O Si O O O Si Si Si O O O O Si O O O O O O O O O O Si Si O O O Si Si O Si O O Si O O O Si Si Si O Si O O Si O O O O O O O O Si O Si O O Si Si O Si O Si Si O Si O O O Hf O O Hf O O Hf O O O Hf O O Hf Hf Hf O O Hf Hf O O O Hf Hf O O O O O O O Hf O Hf Hf Hf O O O O O O O Hf O O Hf O O Hf O Hf O O O Hf Hf O Hf O O O O O O O O Hf Hf O O Ba Ba Ba O O Ba Eu O O O O Ba O Ba O Eu", "tags": "10011101101011011000001010011010111000100000101001110010001011000011011122122111111212222111221121222212211112121222111122112111111121211222212111111111111111111", "positions_angstrom": [[7.662, 1.206, 11.627], [8.244, 7.063, 5.432], [1.873, 1.411, 7.251], [5.303, 6.197, 13.065], [4.126, 6.4, 11.986], [2.247, 6.05, 10.383], [1.326, 9.439, 7.52], [9.821, 6.127, 13.675], [0.084, 3.058, 9.671], [7.905, 9.722, 8.728], [7.618, 3.734, 11.6], [9.821, 8.393, 6.71], [8.742, 9.319, 12.234], [2.783, 1.094, 11.841], [4.308, 3.884, 6.64], [10.076, 10.036, 14.436], [6.722, 6.23, 12.279], [9.495, 9.501, 9.057], [7.973, 9.884, 5.517], [5.726, 4.216, 5.917], [7.394, 2.097, 5.784], [3.8, 10.243, 7.746], [0.943, 9.659, 12.148], [7.485, 3.846, 7.834], [7.595, 5.73, 9.897], [7.238, 3.66, 6.221], [0.405, 1.994, 7.001], [10.024, 2.418, 11.094], [9.201, 5.706, 12.235], [1.698, 5.361, 7.987], [4.859, 9.223, 13.387], [2.68, 9.256, 8.368], [4.02, 4.081, 10.722], [10.165, 9.232, 13.067], [9.621, 4.339, 9.533], [7.784, 0.582, 7.847], [1.443, 4.853, 6.457], [3.001, 4.612, 5.946], [5.144, 4.919, 13.969], [8.394, 4.509, 5.442], [8.338, 4.94, 8.692], [3.43, 1.327, 7.641], [1.965, 6.646, 8.926], [0.536, 7.417, 8.983], [7.455, 10.102, 11.647], [4.382, 4.26, 8.244], [1.718, 3.323, 9.621], [0.031, 8.687, 8.113], [7.431, 8.528, 7.689], [2.478, 9.616, 9.971], [3.51, 9.158, 12.481], [6.134, 9.847, 12.572], [0.649, 3.451, 6.364], [0.347, 5.81, 5.653], [7.108, 9.672, 10.122], [4.195, 2.248, 6.553], [9.213, 5.822, 5.968], [9.158, 5.789, 7.595], [7.804, 5.354, 11.482], [9.852, 1.128, 6.12], [4.663, 9.972, 14.791], [2.439, 10.08, 11.556], [8.248, 0.815, 6.293], [3.086, 7.684, 8.308], [8.273, 8.459, 6.274], [10.147, 2.132, 8.396], [3.1, 5.245, 11.513], [3.402, 3.445, 9.384], [3.798, 1.894, 9.113], [8.614, 2.486, 12.008], [2.434, 4.442, 12.668], [5.239, 7.674, 13.85], [9.252, 1.113, 22.292], [5.329, 9.949, 22.993], [7.712, 5.638, 19.319], [4.055, 2.807, 24.19], [5.528, 6.27, 22.68], [2.579, 9.807, 20.086], [9.598, 8.009, 21.862], [3.762, 4.195, 20.111], [10.381, 2.619, 20.239], [10.05, 5.951, 20.559], [2.48, 2.467, 20.201], [2.948, 7.832, 23.937], [8.856, 6.091, 15.027], [1.16, 4.483, 22.497], [5.422, 2.737, 22.65], [7.882, 1.07, 23.828], [0.491, 6.479, 22.48], [8.007, 9.605, 20.345], [5.14, 9.715, 20.859], [9.011, 0.913, 19.662], [2.708, 4.486, 23.8], [3.509, 9.787, 24.385], [9.049, 3.929, 22.048], [7.266, 7.05, 21.602], [0.09, 2.681, 22.757], [3.738, 0.908, 20.21], [6.128, 8.218, 23.482], [6.977, 6.057, 24.178], [3.915, 4.39, 22.155], [6.443, 4.455, 22.273], [3.222, 2.058, 14.832], [8.842, 9.591, 23.791], [1.254, 8.428, 23.027], [10.314, 4.969, 16.197], [2.763, 1.983, 17.668], [6.326, 9.599, 19.182], [9.002, 4.214, 20.038], [8.103, 7.692, 23.352], [2.23, 4.595, 18.815], [9.251, 2.74, 24.31], [10.353, 1.044, 18.113], [1.577, 2.816, 24.362], [1.679, 6.241, 24.241], [1.232, 0.824, 22.822], [7.34, 7.955, 18.416], [8.629, 7.52, 20.009], [10.139, 4.557, 18.307], [2.323, 9.939, 16.58], [10.34, 9.92, 22.229], [3.982, 7.86, 22.279], [0.026, 10.195, 20.325], [5.899, 6.298, 18.623], [6.266, 0.127, 24.568], [3.785, 0.892, 16.244], [4.87, 0.498, 18.556], [5.061, 2.577, 20.48], [10.167, 7.841, 18.679], [3.52, 7.979, 20.228], [1.024, 6.281, 18.986], [1.946, 6.696, 20.85], [8.014, 4.383, 23.675], [2.373, 7.681, 18.539], [6.546, 1.008, 22.264], [4.701, 6.126, 20.409], [0.468, 3.122, 16.324], [6.776, 2.822, 24.158], [9.407, 6.116, 23.688], [3.932, 1.01, 22.314], [4.133, 6.098, 24.199], [1.112, 2.772, 18.46], [2.808, 1.206, 23.961], [5.049, 4.347, 18.527], [0.455, 5.128, 14.236], [8.951, 1.267, 15.848], [3.81, 4.387, 16.143], [7.164, 7.881, 15.757], [8.967, 2.481, 13.548], [5.647, 6.276, 16.712], [2.283, 7.994, 15.146], [1.154, 9.573, 18.419], [10.424, 7.642, 13.47], [5.514, 2.073, 16.32], [4.934, 8.13, 18.784], [7.867, 2.65, 19.556], [4.828, 2.448, 12.858], [7.558, 0.477, 18.175], [1.137, 2.482, 13.466], [1.184, 6.169, 16.748], [6.076, 2.353, 18.348]]}, "structure_after_r2SCAN": {"cell_angstrom": [10.5, 10.5, 30.0], "elements": "O O O Si O O O Si Si Si O O O O Si O O O O O O O O O O Si Si O O O Si Si O Si O O Si O O O Si Si Si O Si O O Si O O O O O O O O Si O Si O O Si Si O Si O Si Si O Si O O O Hf O O Hf O O Hf O O O Hf O O Hf Hf Hf O O Hf Hf O O O Hf Hf O O O O O O O Hf O Hf Hf Hf O O O O O O O Hf O O Hf O O Hf O Hf O O O Hf Hf O Hf O O O O O O O O Hf Hf O O Ba Ba Ba O O Ba Eu O O O O Ba O Ba O Eu", "tags": "10011101101011011000001010011010111000100000101001110010001011000011011122122111111212222111221121222212211112121222111122112111111121211222212111111111111111111", "positions_angstrom": [[7.724, 1.368, 11.636], [8.244, 7.063, 5.432], [1.873, 1.411, 7.251], [5.578, 6.402, 12.88], [4.577, 6.467, 11.604], [2.348, 6.081, 10.378], [1.326, 9.439, 7.52], [10.045, 6.302, 13.408], [0.106, 3.081, 9.639], [7.905, 9.722, 8.728], [7.712, 3.919, 11.611], [9.821, 8.393, 6.71], [8.849, 9.472, 12.076], [2.964, 1.255, 11.773], [4.308, 3.884, 6.64], [9.88, 10.007, 14.428], [7.098, 6.576, 12.296], [9.495, 9.501, 9.057], [7.973, 9.884, 5.517], [5.726, 4.216, 5.917], [7.394, 2.097, 5.784], [3.8, 10.243, 7.746], [1.006, 10.022, 12.184], [7.485, 3.846, 7.834], [7.613, 5.801, 9.845], [7.238, 3.66, 6.221], [0.405, 1.994, 7.001], [10.076, 2.469, 11.065], [9.488, 5.822, 11.956], [1.698, 5.361, 7.987], [4.913, 9.392, 13.278], [2.68, 9.256, 8.368], [4.016, 4.046, 10.749], [10.229, 9.399, 12.988], [9.629, 4.347, 9.501], [7.784, 0.582, 7.847], [1.443, 4.853, 6.457], [3.001, 4.612, 5.946], [5.492, 5.086, 13.742], [8.394, 4.509, 5.442], [8.338, 4.94, 8.692], [3.43, 1.327, 7.641], [1.965, 6.646, 8.926], [0.536, 7.417, 8.983], [7.528, 10.257, 11.596], [4.382, 4.26, 8.244], [1.729, 3.348, 9.606], [0.031, 8.687, 8.113], [7.431, 8.528, 7.689], [2.456, 9.692, 9.955], [3.566, 9.278, 12.374], [6.239, 10.004, 12.547], [0.649, 3.451, 6.364], [0.347, 5.81, 5.653], [7.094, 9.799, 10.102], [4.195, 2.248, 6.553], [9.213, 5.822, 5.968], [9.158, 5.789, 7.595], [7.98, 5.533, 11.423], [9.852, 1.128, 6.12], [4.713, 10.207, 14.648], [2.512, 10.264, 11.512], [8.248, 0.815, 6.293], [3.086, 7.684, 8.308], [8.273, 8.459, 6.274], [10.147, 2.132, 8.396], [3.358, 5.404, 11.477], [3.413, 3.438, 9.402], [3.798, 1.894, 9.113], [8.694, 2.648, 11.983], [2.831, 4.863, 12.843], [5.277, 7.838, 13.69], [9.287, 1.621, 21.882], [5.364, 10.458, 22.583], [7.731, 6.11, 18.906], [4.09, 3.315, 23.78], [5.563, 6.778, 22.27], [2.638, 10.262, 19.722], [9.638, 8.513, 21.453], [3.794, 4.71, 19.738], [10.415, 3.133, 19.963], [10.074, 6.441, 20.169], [2.496, 3.022, 20.001], [2.983, 8.341, 23.526], [9.018, 6.279, 14.708], [1.195, 4.991, 22.087], [5.457, 3.245, 22.24], [7.917, 1.578, 23.418], [0.526, 6.987, 22.07], [8.043, 10.077, 20.004], [5.177, 10.246, 20.449], [9.01, 1.408, 19.396], [2.743, 4.994, 23.389], [3.544, 10.296, 23.975], [9.084, 4.444, 21.666], [7.306, 7.537, 21.192], [0.125, 3.189, 22.347], [3.717, 1.42, 19.762], [6.162, 8.727, 23.072], [7.012, 6.566, 23.767], [3.949, 4.898, 21.744], [6.478, 4.964, 21.863], [3.238, 2.371, 14.773], [8.877, 10.099, 23.38], [1.289, 8.936, 22.617], [10.448, 5.203, 15.934], [2.75, 1.974, 17.743], [6.369, 10.078, 18.828], [9.004, 4.73, 19.682], [8.138, 8.2, 22.941], [2.235, 5.022, 18.479], [9.286, 3.248, 23.9], [10.32, 1.596, 17.846], [1.612, 3.324, 23.952], [1.714, 6.75, 23.831], [1.267, 1.332, 22.412], [7.372, 8.438, 18.051], [8.664, 8.002, 19.632], [10.133, 4.945, 17.97], [2.323, 10.322, 16.088], [10.374, 10.428, 21.818], [4.017, 8.368, 21.868], [0.053, 10.699, 19.941], [5.912, 6.803, 18.231], [6.301, 0.635, 24.158], [3.861, 1.143, 16.083], [4.96, 0.965, 18.134], [5.061, 3.066, 20.038], [10.201, 8.293, 18.295], [3.548, 8.463, 19.836], [1.058, 6.755, 18.613], [1.98, 7.184, 20.442], [8.049, 4.892, 23.265], [2.417, 8.133, 18.122], [6.58, 1.517, 21.853], [4.734, 6.626, 20.004], [0.815, 3.476, 16.145], [6.811, 3.331, 23.748], [9.442, 6.624, 23.277], [3.967, 1.519, 21.904], [4.168, 6.606, 23.789], [1.179, 3.182, 18.284], [2.842, 1.714, 23.551], [5.022, 4.866, 18.11], [0.649, 5.309, 13.999], [9.009, 1.532, 15.68], [3.821, 4.807, 15.707], [7.468, 8.184, 15.392], [9.123, 2.704, 13.496], [5.659, 6.796, 16.332], [2.551, 8.153, 15.104], [1.188, 10.11, 18.019], [10.639, 7.81, 13.194], [5.633, 2.383, 15.859], [4.963, 8.637, 18.394], [7.909, 3.139, 19.267], [5.106, 2.57, 12.983], [7.625, 0.958, 17.887], [1.326, 2.784, 13.283], [1.213, 6.517, 16.46], [6.169, 2.893, 17.933]]}, "run_times": ["melt and quench of 2 cells with the learned potential PET-MAD, 64 runs (161 atoms): 1,944 to 5,264 s each on 4 vCPUs (AMD EPYC, Intel Xeon).", "r²SCAN relaxation in VASP, 128 runs (161 atoms): 1,142 to 6,429 s each on 16 vCPUs (AMD EPYC, Intel Xeon).", "HSE06 single point in VASP, 4 runs (161 atoms): 1,401 to 2,580 s each on 16 vCPUs (AMD EPYC)."]}